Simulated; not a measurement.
{"formula": "CaAl2Si2O8", "space_group": "P-1", "property": "spin–orbit splittings at the band edges", "method": {"name": "r²SCAN with spin–orbit coupling", "program": "dft", "known_error": "In our tests on 11 semiconductors with no atom heavier than tellurium, r²SCAN's split-off energies were typically 5% under the measured ones (in Carrier and Wei, arXiv:cond-mat/0403409), while its gaps are usually too narrow, and its spin splittings have had only one test against measurement (Sakano et al., arXiv:1205.3005)."}, "notes": ["The bands, and so the gap, were made self-consistent with spin–orbit coupling, with no atom moved.", "The crystal has an inversion, which with time reversal keeps every level twofold, so no band's spins are split.", "Coordinates of k are in the reciprocal axes of the conventional cell.", "The remaining notes are on the crystal's structure and ground state.", "A crystal with this formula and space group has been made, but this one began from another, predicted structure, and needn't have the same arrangement of atoms.", "The gap in r²SCAN is typically 20 to 30% too narrow, by our tests."], "structure": {"cell": {"a": 7.081, "b": 7.599, "c": 7.709, "alpha": 113.82, "beta": 108.28, "gamma": 99.07}, "sites": [["Ca", "2i", 0.1025, 0.253, 0.3264], ["Al", "2i", 0.2104, 0.846, 0.1696], ["Al", "2i", 0.313, 0.581, 0.8048], ["Si", "2i", 0.2346, 0.1789, 0.8017], ["Si", "2i", 0.371, 0.7998, 0.5603], ["O", "2i", 0.0234, 0.1032, 0.8297], ["O", "2i", 0.1594, 0.7087, 0.9085], ["O", "2i", 0.2055, 0.3121, 0.6802], ["O", "2i", 0.2576, 0.9624, 0.6595], ["O", "2i", 0.2759, 0.5975, 0.5733], ["O", "2i", 0.3099, 0.7372, 0.3204], ["O", "2i", 0.3756, 0.1048, 0.3003], ["O", "2i", 0.4274, 0.3123, 0.0242]], "relaxed_in": "r²SCAN", "starting_structure": "a calculated one from the Alexandria database"}, "values": {"r²SCAN_gap_without_the_coupling_eV": 5.52, "r²SCAN_gap_with_the_coupling_eV": 5.52, "valence_top_at": "zone-boundary point k = (0.5, 0, −0.5)", "conduction_bottom_at": "Γ", "valence_spin_splitting_meV": 0, "valence_spin_splitting_coefficient_α_eV_Å": 0, "conduction_spin_splitting_meV": 0, "conduction_spin_splitting_coefficient_α_eV_Å": 0}, "ground_state": {"method": "r²SCAN", "program": "dft", "energy_above_hull_meV_per_atom": 19, "magnetic_order": "none"}, "notes_on_the_results": {"notes": ["Without the coupling, neither edge is a threefold level that lies clear of the other bands, so no split-off energy is given.", "The remaining notes are on the crystal's structure and ground state.", "Another structure of this formula, one from the Materials Project in space group P-3c1, lies 19 meV per atom below the crystal."]}, "run_times": {"this_property": ["r²SCAN+SOC single point with band energies (26 atoms, 36 k-points, with a search for the band edges over many further k-points): 20 s on 16 vCPUs (AMD EPYC)."]}}